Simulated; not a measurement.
{"formula": "Tb3SbO7", "space_group": "Cmcm", "property": "infrared spectrum", "method": {"name": "r²SCAN, from the harmonic vibrations at Γ and the Born charges", "program": "our DFT code", "known_error": "In our tests of r²SCAN on 200 measured infrared and Raman lines of 41 crystals, half of the frequencies were within 1.6% and nine in ten within 7%, soft ones worst, but no intensity was compared with a measurement; none of those tests used our PAW files with 4f in the core."}, "notes": ["By symmetry, the optical modes are 8Ag + 8B1g + 4B2g + 7B3g, seen in Raman spectra alone; 10B1u + 11B2u + 9B3u, seen in infrared spectra alone; and 6Au, seen in neither.", "Only a few kinds of bond are examined in naming a mode's motion, so it may also stretch others.", "The lines are at their harmonic, transverse frequencies. Stability away from Γ wasn't calculated. Intensities are areas, averaged over directions and for a mole of the formula as it's written. A relative one has the largest as 100, and is null where symmetry forbids the line. Brackets give the direction of the field that is absorbed. Only the main shares of the kinetic energy are given.", "The values leave out spin–orbit coupling.", "The remaining notes are on the crystal's structure and ground state.", "Tb is calculated as trivalent, with its 4f electrons held in the core, so their moment and levels are left out. Its PAW file is pslibrary's, regenerated with an added f projector that was set by agreement with VASP.", "Tb's filled 4f level can really lie above the anions' bands, and narrow the gap greatly.", "The gap in r²SCAN is usually too narrow, unless a real 4f level lies inside it.", "The ground state's values with spin–orbit coupling are our DFT code's without it, plus the changes that VASP finds in r²SCAN, since our DFT code can't add it with our PAW files that hold 4f electrons in the core."], "caution": "The crystal's structure or ground state is in some doubt; see the notes after the results.", "values": {"infrared_active_lines": 30, "strongest_line_cm-1": 270, "its_intensity_km_per_mol": 1434, "total_intensity_km_per_mol": 8767, "highest_polar_longitudinal_frequency_cm-1": 757, "lines": [{"frequency_cm-1": 30, "symmetry": "Au", "relative_intensity": null, "raman_active": false, "kinetic_energy": "Tb 95%"}, {"frequency_cm-1": 36, "symmetry": "B3u (∥ a)", "relative_intensity": 12, "raman_active": false, "kinetic_energy": "Tb 85%"}, {"frequency_cm-1": 87, "symmetry": "B1u (∥ c)", "relative_intensity": 2, "raman_active": false, "kinetic_energy": "Tb 93%"}, {"frequency_cm-1": 92, "symmetry": "Au", "relative_intensity": null, "raman_active": false, "kinetic_energy": "Tb 91%"}, {"frequency_cm-1": 94, "symmetry": "B2u (∥ b)", "relative_intensity": 2, "raman_active": false, "kinetic_energy": "Tb 69%, Sb 20%"}, {"frequency_cm-1": 104, "symmetry": "B1g", "relative_intensity": null, "raman_active": true, "kinetic_energy": "Tb 96%"}, {"frequency_cm-1": 123, "symmetry": "B1u (∥ c)", "relative_intensity": 0, "raman_active": false, "kinetic_energy": "Tb 93%"}, {"frequency_cm-1": 124, "symmetry": "B1g", "relative_intensity": null, "raman_active": true, "kinetic_energy": "Tb 89%"}, {"frequency_cm-1": 129, "symmetry": "B3u (∥ a)", "relative_intensity": 5, "raman_active": false, "kinetic_energy": "Tb 89%"}, {"frequency_cm-1": 135, "symmetry": "Ag", "relative_intensity": null, "raman_active": true, "kinetic_energy": "Tb 98%"}, {"frequency_cm-1": 137, "symmetry": "B2g", "relative_intensity": null, "raman_active": true, "kinetic_energy": "Tb 52%, O 48%"}, {"frequency_cm-1": 152, "symmetry": "B1u (∥ c)", "relative_intensity": 4, "raman_active": false, "kinetic_energy": "Sb 58%, Tb 36%"}, {"frequency_cm-1": 162, "symmetry": "Au", "relative_intensity": null, "raman_active": false, "kinetic_energy": "Sb 57%, O 36%"}, {"frequency_cm-1": 164, "symmetry": "B1u (∥ c)", "relative_intensity": 1, "raman_active": false, "kinetic_energy": "O 51%, Sb 46%"}, {"frequency_cm-1": 169, "symmetry": "B2u (∥ b)", "relative_intensity": 12, "raman_active": false, "kinetic_energy": "Tb 89%"}, {"frequency_cm-1": 170, "symmetry": "B3u (∥ a)", "relative_intensity": 25, "raman_active": false, "kinetic_energy": "Tb 44%, Sb 29%, O 27%"}, {"frequency_cm-1": 177, "symmetry": "B3g", "relative_intensity": null, "raman_active": true, "kinetic_energy": "Tb 97%"}, {"frequency_cm-1": 182, "symmetry": "B1g", "relative_intensity": null, "raman_active": true, "kinetic_energy": "O 90%"}, {"frequency_cm-1": 183, "symmetry": "B2g", "relative_intensity": null, "raman_active": true, "kinetic_energy": "O 52%, Tb 48%"}, {"frequency_cm-1": 187, "symmetry": "Ag", "relative_intensity": null, "raman_active": true, "kinetic_energy": "Tb 94%"}, {"frequency_cm-1": 190, "symmetry": "B2u (∥ b)", "relative_intensity": 11, "raman_active": false, "kinetic_energy": "Tb 72%, O 23%"}, {"frequency_cm-1": 222, "symmetry": "B2u (∥ b)", "relative_intensity": 2, "raman_active": false, "kinetic_energy": "Tb 61%, Sb 21%, O 18%"}, {"frequency_cm-1": 243, "symmetry": "B1u (∥ c)", "relative_intensity": 19, "raman_active": false, "kinetic_energy": "O 70%, Sb 30%"}, {"frequency_cm-1": 248, "symmetry": "B1g", "relative_intensity": null, "raman_active": true, "kinetic_energy": "O 100%"}, {"frequency_cm-1": 266, "symmetry": "B2u (∥ b)", "relative_intensity": 3, "raman_active": false, "kinetic_energy": "Sb 82%"}, {"frequency_cm-1": 270, "symmetry": "B1u (∥ c)", "relative_intensity": 100, "raman_active": false, "kinetic_energy": "O 88%"}, {"frequency_cm-1": 287, "symmetry": "B2u (∥ b)", "relative_intensity": 62, "raman_active": false, "kinetic_energy": "O 68%, Tb 25%"}, {"frequency_cm-1": 293, "symmetry": "B3u (∥ a)", "relative_intensity": 2, "raman_active": false, "kinetic_energy": "O 94%"}, {"frequency_cm-1": 306, "symmetry": "B2u (∥ b)", "relative_intensity": 32, "raman_active": false, "kinetic_energy": "O 88%"}, {"frequency_cm-1": 308, "symmetry": "Ag", "relative_intensity": null, "raman_active": true, "kinetic_energy": "O 99%"}, {"frequency_cm-1": 324, "symmetry": "B3g", "relative_intensity": null, "raman_active": true, "kinetic_energy": "O 100%"}, {"frequency_cm-1": 334, "symmetry": "Au", "relative_intensity": null, "raman_active": false, "kinetic_energy": "O 96%"}, {"frequency_cm-1": 338, "symmetry": "Ag", "relative_intensity": null, "raman_active": true, "kinetic_energy": "O 92%"}, {"frequency_cm-1": 347, "symmetry": "B1u (∥ c)", "relative_intensity": 9, "raman_active": false, "kinetic_energy": "O 85%"}, {"frequency_cm-1": 349, "symmetry": "B3u (∥ a)", "relative_intensity": 52, "raman_active": false, "kinetic_energy": "O 77%, Sb 17%"}, {"frequency_cm-1": 361, "symmetry": "B3g", "relative_intensity": null, "raman_active": true, "kinetic_energy": "O 100%"}, {"frequency_cm-1": 362, "symmetry": "Au", "relative_intensity": null, "raman_active": false, "kinetic_energy": "O 65%, Sb 32%"}, {"frequency_cm-1": 369, "symmetry": "B1u (∥ c)", "relative_intensity": 41, "raman_active": false, "kinetic_energy": "O 93%"}, {"frequency_cm-1": 382, "symmetry": "B2g", "relative_intensity": null, "raman_active": true, "kinetic_energy": "O 100%"}, {"frequency_cm-1": 385, "symmetry": "Ag", "relative_intensity": null, "raman_active": true, "kinetic_energy": "O 100%"}, {"frequency_cm-1": 388, "symmetry": "B3g", "relative_intensity": null, "raman_active": true, "kinetic_energy": "O 100%"}, {"frequency_cm-1": 389, "symmetry": "B3u (∥ a)", "relative_intensity": 58, "raman_active": false, "kinetic_energy": "O 85%"}, {"frequency_cm-1": 408, "symmetry": "B1g", "relative_intensity": null, "raman_active": true, "kinetic_energy": "O 97%"}, {"frequency_cm-1": 431, "symmetry": "B2u (∥ b)", "relative_intensity": 28, "raman_active": false, "kinetic_energy": "O 77%, Sb 22%"}, {"frequency_cm-1": 452, "symmetry": "Ag", "relative_intensity": null, "raman_active": true, "kinetic_energy": "O 100%"}, {"frequency_cm-1": 462, "symmetry": "B2u (∥ b)", "relative_intensity": 6, "raman_active": false, "kinetic_energy": "O 96%"}, {"frequency_cm-1": 471, "symmetry": "B3g", "relative_intensity": null, "raman_active": true, "kinetic_energy": "O 98%"}, {"frequency_cm-1": 472, "symmetry": "B3u (∥ a)", "relative_intensity": 10, "raman_active": false, "kinetic_energy": "O 92%"}, {"frequency_cm-1": 475, "symmetry": "B1g", "relative_intensity": null, "raman_active": true, "kinetic_energy": "O 99%"}, {"frequency_cm-1": 507, "symmetry": "B1g", "relative_intensity": null, "raman_active": true, "kinetic_energy": "O 100%"}, {"frequency_cm-1": 509, "symmetry": "B2u (∥ b)", "relative_intensity": 12, "raman_active": false, "kinetic_energy": "O 87%"}, {"frequency_cm-1": 535, "symmetry": "B3u (∥ a)", "relative_intensity": 11, "raman_active": false, "kinetic_energy": "O 98%"}, {"frequency_cm-1": 545, "symmetry": "Ag", "relative_intensity": null, "raman_active": true, "kinetic_energy": "O 100%"}, {"frequency_cm-1": 596, "symmetry": "B1u (∥ c)", "relative_intensity": 19, "raman_active": false, "kinetic_energy": "O 90%", "motion": "stretches Sb–O"}, {"frequency_cm-1": 609, "symmetry": "B2g", "relative_intensity": null, "raman_active": true, "kinetic_energy": "O 100%", "motion": "stretches Sb–O"}, {"frequency_cm-1": 628, "symmetry": "B3g", "relative_intensity": null, "raman_active": true, "kinetic_energy": "O 100%", "motion": "stretches Sb–O"}, {"frequency_cm-1": 642, "symmetry": "B2u (∥ b)", "relative_intensity": 36, "raman_active": false, "kinetic_energy": "O 94%", "motion": "stretches Sb–O"}, {"frequency_cm-1": 650, "symmetry": "Au", "relative_intensity": null, "raman_active": false, "kinetic_energy": "O 93%", "motion": "stretches Sb–O"}, {"frequency_cm-1": 669, "symmetry": "B3u (∥ a)", "relative_intensity": 25, "raman_active": false, "kinetic_energy": "O 95%", "motion": "stretches Sb–O"}, {"frequency_cm-1": 678, "symmetry": "B1g", "relative_intensity": null, "raman_active": true, "kinetic_energy": "O 100%", "motion": "stretches Sb–O"}, {"frequency_cm-1": 723, "symmetry": "Ag", "relative_intensity": null, "raman_active": true, "kinetic_energy": "O 100%", "motion": "stretches Sb–O"}, {"frequency_cm-1": 732, "symmetry": "B1u (∥ c)", "relative_intensity": 13, "raman_active": false, "kinetic_energy": "O 96%", "motion": "stretches Sb–O"}, {"frequency_cm-1": 787, "symmetry": "B3g", "relative_intensity": null, "raman_active": true, "kinetic_energy": "O 100%", "motion": "stretches Sb–O"}]}, "structure": {"cell": {"a": 7.447, "b": 10.536, "c": 7.49}, "sites": [["Tb", "4a", 0, 0, 0], ["Tb", "8g", 0.2338, 0.2663, 0.25], ["Sb", "4b", 0, 0.5, 0], ["O", "4c", 0, 0.1365, 0.25], ["O", "4c", 0, 0.4324, 0.25], ["O", "4c", 0, 0.8701, 0.25], ["O", "16h", 0.1955, 0.3759, 0.5299]], "relaxed_in": "r²SCAN", "starting_structure": "a calculated one from the Materials Project"}, "ground_state": {"method": "r²SCAN", "program": "our DFT code", "energy_above_hull_meV_per_atom": 0, "magnetic_order_without_4f_moments": "none"}, "notes_on_the_results": {"notes": ["The Born charges, as means over directions and each element's atoms, are 3.91 for Tb, 4.81 for Sb and −2.36 for O. A line's dipole needn't follow from the mean Born charges, since their principal values run from −2.99 to −1.71 for O.", "The remaining notes are on the crystal's structure and ground state.", "Learned potentials relaxed some other structures of this formula and put them higher, and DFT didn't calculate them, so one may still be lower."]}, "run_times": {"this_property": ["Our DFT code, r²SCAN DFPT Γ-point phonons, permittivity and Born charges with their ground state (22 atoms, 36 k-points, 144-point k-mesh for the field's response in a reduced basis): 8.4 min on 16 vCPUs (Intel Xeon)."]}}